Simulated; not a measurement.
{"material": "amorphous SiO₂/largely crystalline HfO₂ with an oxide layer of Po, at 3.6×10¹⁴ cations/cm²", "family": "thinner and thicker dipole layers between amorphous silica and largely crystalline hafnia", "design": {"dopant": "Po", "codopant": null, "share": 50, "cations": 4}, "added_cations_1e14_per_cm2": {"Po": 3.63}, "method": "Learned potentials made this structure. NEP89 quenched the two films, and PET-MAD relaxed them, and then, with every mass set to 25 u, melted the middle of the stack at 5000 K, held it at 3200 K for 4.5 ps, cooled it to 1400 K in 9 ps and then to 100 K, and relaxed it. r²SCAN at 500 eV (PAW, Γ point, dipole correction) then relaxed it for up to 12 steps, towards 0.12 eV/Å. Atoms tagged 0 stayed where the potentials put them, and those tagged 2 moved as one body. The undoped stacks' and crystalline oxides' values were calculated beforehand in the DFT code, with the same PAW files. A threshold shift is the vacuum step of a blank, which is the same stack with a layer of HfO₂, less this stack's. The blank's layer has as many cations as this one. What HSE06 adds to the blank is taken from a blank with eight. No cell was tested for whether bonds still join the silica to the hafnia.", "check_against_measurements": "At this dose the method failed its check. With La, Al and Y, mean shifts from the blank were 0.165 V off, where predicting no shift gives 0.166, though the three came out in the measured order. From the stack with no layer, which wasn't the check's zero, they were 0.05 V off. The measured values were interpolated or scaled from other doses, and the other elements and quantities are unchecked at this one. No measured shift was compared for Po.", "limits": "There is no silicon channel, gate metal or fixed charge, and the layer was put at the interface by hand. The potentials have no explicit long-range electrostatics. PET-MAD's energies favour large dipoles more than r²SCAN's do, so it probably exaggerates differences between layers. The slab's free faces can set its gap. The melt's height is fixed by an assumed volume for each oxide, which the added thickness mostly repeats.", "note": "This is one small glass. Its step scatters from glass to glass by 0.6 to 1.2 V, depending on the layer, so only the mean of many is a prediction. A state's shares are as the DFT code divides it among the atoms, and another division would give other shares.", "zero_of_the_shifts": "The blank only adds HfO₂ to HfO₂, which should shift nothing, yet its vacuum step lies 0.21 ± 0.05 V from that of the stack with no layer, for an unknown cause. So the zero of these shifts is unsure by about that much, and those from the blank were mostly more negative than the measured ones.", "threshold_shift_of_all_cells_V": {"mean": -0.795, "standard_error": 0.072, "cells": 125, "mean_from_the_stack_with_no_layer": -0.567}, "r2SCAN": {"vacuum_step_hafnia_less_silica_eV": -0.9, "slab_gap_eV": 3.217, "highest_filled_state_shares": {"O": 0.95, "Si": 0.0, "Hf": 0.05, "Po": 0.0}, "lowest_empty_state_shares": {"O": 0.47, "Si": 0.02, "Hf": 0.06, "Po": 0.45}, "threshold_shift_V": 0.215, "largest_force_left_eV_per_angstrom": 0.215, "dopants": {"Po": {"effective_coordination_number": 3.48, "oxygen_bond_angstrom": 2.062, "share_of_its_oxygens_on_Si": 0.5, "share_of_its_oxygens_on_Hf": 0.57}}, "Si_O_Si_bridges": 41, "oxygens_on_one_Si": 15, "O_O_bonds": 0}, "structure_from_the_learned_potentials": {"cell_angstrom": [10.5, 10.5, 28.0], "elements": "O O O Si O Si Si Si O O O O O O Si O Si Si O O O O O O Si O Si O O Si Si Si O Si O O O Si Si O O O O O O O O Si O O O Si O Si O O O O O O Si O Si O Si O Si O Si O Si O O O O O O O Hf O O O O O O Hf Hf Hf O Hf O Hf O O Hf O O O O O O O O O O Hf O O Hf O O O O Hf O Hf Hf O O O O Hf O Hf O O Hf O O O Hf Hf O O Hf Hf Hf Hf O Hf Hf O O Hf O O O Po Po Po O Po O O O O", "tags": "101000111111111001111000110001010101111100111011101011100000001001110000112112112122122211111222121211211222112211112222212112211111212222212221111111111111", "positions_angstrom": [[5.844, 6.485, 11.382], [4.009, 0.845, 5.728], [2.066, 9.862, 11.899], [4.506, 9.771, 5.843], [3.148, 3.468, 6.196], [2.521, 4.906, 6.792], [3.346, 4.921, 9.716], [9.466, 2.909, 9.128], [3.97, 8.544, 10.828], [10.343, 0.25, 11.612], [0.624, 0.723, 13.934], [7.737, 0.153, 11.343], [2.004, 4.316, 10.366], [8.896, 8.831, 12.808], [4.441, 1.385, 13.262], [4.399, 2.02, 8.088], [7.486, 9.611, 6.034], [4.498, 2.35, 9.654], [3.139, 5.363, 16.589], [5.829, 1.744, 10.282], [5.29, 0.281, 12.343], [7.993, 0.663, 5.893], [10.472, 0.589, 6.278], [8.596, 8.468, 5.62], [6.179, 0.324, 10.985], [5.024, 2.87, 12.914], [9.773, 7.464, 6.176], [3.448, 8.718, 5.132], [9.188, 4.302, 8.306], [1.323, 0.74, 12.402], [3.411, 1.947, 6.791], [6.963, 5.873, 15.544], [0.634, 7.739, 5.287], [1.666, 2.733, 10.386], [2.069, 1.305, 7.449], [3.425, 7.529, 14.584], [1.988, 7.359, 12.36], [9.1, 9.778, 11.461], [2.677, 6.46, 13.512], [8.8, 3.018, 10.587], [2.666, 6.396, 6.084], [0.243, 10.16, 8.673], [9.28, 8.722, 10.211], [3.025, 1.87, 10.196], [5.94, 5.261, 14.488], [9.349, 5.873, 6.103], [5.902, 9.761, 9.806], [2.368, 8.448, 11.189], [1.356, 8.134, 9.919], [8.902, 1.745, 8.172], [4.604, 3.936, 10.064], [9.834, 4.478, 6.817], [3.562, 6.353, 10.272], [10.153, 1.867, 14.572], [0.546, 2.582, 9.246], [1.863, 9.152, 6.972], [10.144, 7.732, 7.753], [6.03, 9.548, 5.262], [9.42, 3.087, 6.012], [0.948, 4.583, 6.966], [9.185, 1.55, 6.571], [3.348, 5.159, 8.149], [4.912, 7.254, 10.332], [7.209, 9.273, 7.597], [2.166, 7.961, 5.858], [9.326, 1.025, 15.681], [0.005, 8.617, 9.131], [1.62, 7.614, 16.385], [1.078, 0.036, 7.333], [4.611, 9.432, 7.441], [5.838, 8.989, 8.395], [5.655, 7.423, 8.784], [5.699, 0.801, 19.269], [9.994, 8.468, 15.344], [1.7, 4.323, 22.816], [5.672, 2.455, 17.072], [8.693, 6.531, 18.049], [4.138, 0.814, 22.866], [9.76, 0.698, 17.662], [8.072, 4.106, 18.678], [1.735, 2.577, 20.859], [0.488, 3.222, 14.957], [1.698, 0.823, 22.812], [6.951, 7.818, 22.816], [2.649, 2.422, 16.693], [5.576, 4.317, 21.342], [0.328, 4.32, 21.34], [8.244, 6.066, 22.44], [8.769, 9.286, 17.747], [6.638, 2.632, 18.746], [0.436, 4.349, 19.263], [1.979, 5.716, 18.735], [6.148, 7.861, 19.172], [4.141, 4.316, 22.866], [5.576, 0.816, 21.344], [9.389, 0.819, 22.868], [0.007, 2.605, 17.523], [1.737, 9.568, 20.858], [3.414, 9.388, 16.643], [9.392, 4.318, 22.866], [5.967, 9.958, 16.983], [0.643, 7.952, 19.123], [9.708, 2.571, 21.05], [3.732, 5.399, 12.963], [9.037, 2.372, 13.475], [8.242, 9.566, 22.442], [9.712, 9.571, 21.052], [4.459, 2.566, 21.053], [6.944, 9.741, 18.652], [0.872, 9.899, 17.092], [6.986, 6.069, 20.857], [9.71, 6.069, 21.047], [7.525, 7.287, 14.921], [5.615, 4.79, 12.608], [3.213, 7.502, 18.499], [9.572, 4.443, 17.472], [8.241, 2.568, 22.443], [4.461, 9.565, 21.05], [6.987, 9.563, 20.859], [6.951, 4.32, 22.813], [1.7, 7.817, 22.81], [4.537, 0.893, 16.82], [1.737, 6.065, 20.854], [10.165, 7.729, 17.372], [0.511, 5.794, 17.272], [4.461, 6.066, 21.05], [0.325, 0.822, 21.343], [0.605, 0.696, 19.231], [4.599, 0.985, 14.837], [5.688, 4.416, 19.26], [2.174, 9.466, 18.679], [1.836, 2.483, 18.635], [9.392, 7.816, 22.863], [8.088, 1.136, 18.569], [0.328, 7.817, 21.338], [5.579, 7.815, 21.343], [2.992, 6.065, 22.438], [2.991, 2.568, 22.441], [4.141, 7.815, 22.867], [6.891, 5.993, 18.75], [2.992, 9.565, 22.44], [6.984, 2.566, 20.86], [6.948, 0.817, 22.813], [3.919, 7.157, 16.615], [2.839, 1.339, 13.025], [7.646, 4.646, 12.446], [1.549, 5.57, 14.294], [1.831, 9.225, 15.247], [8.231, 9.161, 14.689], [2.553, 3.833, 15.122], [8.182, 4.911, 15.994], [9.446, 3.967, 12.288], [2.957, 4.085, 18.924], [3.103, 0.751, 18.523], [1.022, 2.333, 11.803], [5.957, 6.355, 16.832]]}, "structure_after_r2SCAN": {"cell_angstrom": [10.5, 10.5, 28.0], "elements": "O O O Si O Si Si Si O O O O O O Si O Si Si O O O O O O Si O Si O O Si Si Si O Si O O O Si Si O O O O O O O O Si O O O Si O Si O O O O O O Si O Si O Si O Si O Si O Si O O O O O O O Hf O O O O O O Hf Hf Hf O Hf O Hf O O Hf O O O O O O O O O O Hf O O Hf O O O O Hf O Hf Hf O O O O Hf O Hf O O Hf O O O Hf Hf O O Hf Hf Hf Hf O Hf Hf O O Hf O O O Po Po Po O Po O O O O", "tags": "101000111111111001111000110001010101111100111011101011100000001001110000112112112122122211111222121211211222112211112222212112211111212222212221111111111111", "positions_angstrom": [[5.824, 6.421, 11.352], [4.009, 0.845, 5.728], [2.096, 9.8, 11.929], [4.506, 9.771, 5.843], [3.148, 3.468, 6.196], [2.521, 4.906, 6.792], [3.325, 4.909, 9.718], [9.459, 2.911, 9.124], [3.987, 8.518, 10.826], [10.368, 0.163, 11.654], [0.7, 0.659, 13.96], [7.785, 0.196, 11.255], [1.988, 4.295, 10.367], [8.761, 8.808, 12.766], [4.462, 1.271, 13.249], [4.399, 2.02, 8.088], [7.486, 9.611, 6.034], [4.488, 2.336, 9.653], [3.169, 5.145, 16.432], [5.824, 1.751, 10.287], [5.326, 0.21, 12.308], [7.993, 0.663, 5.893], [10.472, 0.589, 6.278], [8.596, 8.468, 5.62], [6.214, 0.325, 10.959], [5.057, 2.757, 12.961], [9.773, 7.464, 6.176], [3.448, 8.718, 5.132], [9.188, 4.302, 8.306], [1.346, 0.687, 12.403], [3.411, 1.947, 6.791], [6.95, 5.707, 15.402], [0.634, 7.739, 5.287], [1.652, 2.709, 10.391], [2.069, 1.305, 7.449], [3.435, 7.312, 14.475], [1.986, 7.296, 12.313], [9.089, 9.746, 11.452], [2.652, 6.29, 13.393], [8.798, 3.007, 10.587], [2.666, 6.396, 6.084], [0.243, 10.16, 8.673], [9.29, 8.692, 10.202], [3.015, 1.858, 10.185], [5.824, 5.203, 14.387], [9.349, 5.873, 6.103], [5.897, 9.769, 9.79], [2.382, 8.406, 11.167], [1.373, 8.136, 9.891], [8.902, 1.745, 8.172], [4.586, 3.924, 10.083], [9.834, 4.478, 6.817], [3.539, 6.353, 10.242], [10.102, 1.717, 14.539], [0.537, 2.573, 9.25], [1.863, 9.152, 6.972], [10.144, 7.732, 7.753], [6.03, 9.548, 5.262], [9.42, 3.087, 6.012], [0.948, 4.583, 6.966], [9.185, 1.55, 6.571], [3.348, 5.159, 8.149], [4.911, 7.224, 10.316], [7.209, 9.273, 7.597], [2.166, 7.961, 5.858], [9.252, 0.81, 15.581], [0.007, 8.614, 9.122], [1.648, 7.395, 16.262], [1.078, 0.036, 7.333], [4.611, 9.432, 7.441], [5.838, 8.989, 8.395], [5.655, 7.423, 8.784], [5.679, 0.49, 19.054], [10.017, 8.259, 15.17], [1.711, 4.037, 22.649], [5.736, 2.165, 16.908], [8.745, 6.221, 17.88], [4.15, 0.528, 22.699], [9.762, 0.424, 17.547], [8.096, 3.795, 18.414], [1.746, 2.29, 20.692], [0.338, 3.134, 14.976], [1.71, 0.537, 22.645], [6.963, 7.532, 22.65], [2.602, 2.272, 16.547], [5.588, 4.031, 21.176], [0.34, 4.034, 21.173], [8.256, 5.78, 22.273], [8.758, 8.995, 17.496], [6.682, 2.347, 18.589], [0.451, 4.086, 19.076], [1.986, 5.46, 18.578], [6.175, 7.568, 19.016], [4.153, 4.03, 22.7], [5.587, 0.529, 21.177], [9.401, 0.533, 22.701], [-0.014, 2.309, 17.421], [1.748, 9.282, 20.691], [3.423, 9.15, 16.524], [9.404, 4.032, 22.699], [6.024, 9.643, 16.788], [0.638, 7.692, 18.928], [9.719, 2.285, 20.883], [3.664, 5.21, 12.797], [9.018, 2.19, 13.398], [8.254, 9.28, 22.275], [9.724, 9.285, 20.886], [4.471, 2.28, 20.886], [6.961, 9.431, 18.493], [0.89, 9.684, 16.924], [6.998, 5.783, 20.69], [9.722, 5.782, 20.88], [7.53, 7.131, 14.828], [5.581, 4.675, 12.517], [3.225, 7.25, 18.356], [9.595, 4.171, 17.205], [8.253, 2.282, 22.276], [4.473, 9.279, 20.883], [6.999, 9.276, 20.692], [6.962, 4.034, 22.646], [1.712, 7.531, 22.643], [4.598, 0.594, 16.764], [1.749, 5.779, 20.687], [10.188, 7.443, 17.171], [0.546, 5.504, 17.06], [4.473, 5.78, 20.883], [0.337, 0.536, 21.176], [0.627, 0.396, 19.078], [4.549, 0.738, 14.78], [5.73, 4.122, 19.092], [2.168, 9.224, 18.534], [1.83, 2.254, 18.492], [9.404, 7.53, 22.696], [8.107, 0.795, 18.502], [0.34, 7.531, 21.171], [5.591, 7.529, 21.176], [3.004, 5.779, 22.272], [3.003, 2.282, 22.274], [4.153, 7.529, 22.7], [6.935, 5.692, 18.594], [3.004, 9.278, 22.274], [6.996, 2.28, 20.693], [6.96, 0.531, 22.646], [3.952, 6.945, 16.481], [2.862, 1.326, 12.972], [7.611, 4.523, 12.484], [1.504, 5.398, 14.131], [1.846, 8.999, 15.132], [8.221, 9.001, 14.694], [2.485, 3.669, 15.016], [8.17, 4.7, 15.756], [9.393, 3.836, 12.329], [2.975, 3.845, 18.78], [3.094, 0.515, 18.364], [1.009, 2.28, 11.801], [5.984, 6.132, 16.73]]}, "run_times": ["melt and quench of 2 cells with the learned potential PET-MAD, 64 runs (156 atoms): 1,996 to 5,693 s each on 4 vCPUs (AMD EPYC, Intel Xeon).", "r²SCAN relaxation, 128 runs (156 atoms): 351 to 2,498 s each on 16 vCPUs (AMD EPYC, Intel Xeon).", "HSE06 single point, 4 runs (156 atoms): 860 to 1,402 s each on 16 vCPUs (AMD EPYC, Intel Xeon)."]}